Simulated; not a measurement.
{"formula": "CuWO4", "space_group": "P-1", "property": "magnetic ground state among collinear orders", "method": {"name": "r²SCAN", "program": "dft", "known_error": "On insulators without a U in our tests, it told rightly whether a magnet has a net moment or is an antiferromagnet in 124 of 135, missed measured ordered moments by 0.4 μB on average, and gave an order to 9 of 22 that really have none."}, "notes": ["The moments are spins alone, and a site's is that within a sphere whose radius is about 0.4 of its atom's shortest bond.", "A label such as O1 counts that element's sites, in the structure's order.", "The values with spin–orbit coupling rest on a further run, with no atom moved and the spins started along c. All the others leave it out."], "caution": "Some of these results are doubtful; see the notes after them.", "structure": {"cell": {"a": 4.721, "b": 4.873, "c": 5.872, "alpha": 87.89, "beta": 82.12, "gamma": 87.03}, "sites": [["Cu", "2i", 0.0066, 0.2471, 0.3448], ["W", "2i", 0.4779, 0.2551, 0.8278], ["O", "2i", 0.2348, 0.9038, 0.3806], ["O", "2i", 0.249, 0.4298, 0.6492], ["O", "2i", 0.2836, 0.9482, 0.9104], ["O", "2i", 0.2852, 0.4295, 0.1202]], "relaxed_in": "r²SCAN", "starting_structure": "a measured one from the Crystallography Open Database"}, "values": {"magnetic_order": "antiferromagnetic", "kind_of_order_is_decided_in_this_method": true, "net_moment_μB_per_formula_unit": 0.0, "site_moments_μB": {"Cu": [0.68, -0.68], "O1": [0.11, -0.11], "O2": [0.04, -0.04], "O4": [0.05, -0.05]}, "with_spin_orbit": {"sizes_of_spin_moments_μB": {"Cu": 0.68}}, "without_it_on_the_same_k_points": {"sizes_of_spin_moments_μB": {"Cu": 0.68}}, "list_of_orders": [{"order": "the ground state's order (spins opposed in none of the Cu–Cu pairs at 2.96 Å, none at 3.11 Å, none at 4.67 Å and all at 4.72 Å)", "energy_meV_per_magnetic_atom": -14.9}, {"order": "spins opposed in none of the Cu–Cu pairs at 2.96 Å, all at 3.11 Å, all at 4.67 Å and none at 4.72 Å", "energy_meV_per_magnetic_atom": -14.4}, {"order": "spins opposed in all of the Cu–Cu pairs at 2.96 Å, none at 3.11 Å, none at 4.67 Å and all at 4.72 Å", "energy_meV_per_magnetic_atom": -13.8}, {"order": "spins opposed in all of the Cu–Cu pairs at 2.96 Å, all at 3.11 Å, all at 4.67 Å and none at 4.72 Å", "energy_meV_per_magnetic_atom": -11.1}, {"order": "parallel spins", "energy_meV_per_magnetic_atom": 0}]}, "measured": ["The measured magnetic order is antiferromagnetic, at low temperature (Forsyth et al., Journal of Physics: Condensed Matter, 1991).", "The measured ordered moment of its Cu atoms is 0.67 μB (quoted by Ruiz-Fuertes et al., arXiv:1005.0262, 2010).", "A real order can be non-collinear, or repeat over a longer distance than any of the few arrangements that are calculated.", "An ordered moment that is measured by neutrons includes the orbital part, and in an antiferromagnet is lowered by zero-point fluctuations of the spins, while a calculated one is the spin within a sphere."], "ground_state": {"method": "r²SCAN", "program": "dft", "energy_above_hull_meV_per_atom": 4}, "notes_on_the_results": {"notes": ["By their coarse meshes of k-points, the list's energies can be several meV off.", "Spins are parallel out to 4.67 Å, and opposed in all of the Cu–Cu pairs at 4.72 Å and in none at 4.80 Å. The spins form alternating (100) layers, 4.7 Å apart.", "This is the lowest state found from 17 collinear starts. The list's distances and energies, per Cu, are from rougher runs with fewer k-points, on the structure relaxed from parallel spins. With the full k-points, and relaxed only where that promised a gain, this state lies 14.9 meV per Cu below parallel spins. The list leaves out further states, from −10.4 up.", "Without a U, the gap in r²SCAN of a compound with moments on an open d shell can be several times too narrow."]}}